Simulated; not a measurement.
{"formula": "ZnBeTe2", "space_group": "P-4m2", "property": "Seebeck coefficient against doping and temperature", "of": {"carriers": "holes"}, "method": {"name": "Boltzmann equation at a constant relaxation time, on HSE06's bands with spin–orbit coupling, as our own script fitted them to its levels and r²SCAN's", "program": "The DFT code and BoltzTraP2 26.3.1", "known_error": "In our only tests with gaps over 1 eV in r²SCAN, on three oxides and TiCoSb, whose gaps reach 2.2 eV, it fell short of all 14 measured coefficients, typically by a third."}, "notes": ["BoltzTraP2 interpolated the bands from 237 k-points that symmetry leaves distinct, and misses further points near the edges by about 1 meV.", "Each mass is that of one parabolic band with as many holes and the same conductivity or Seebeck coefficient.", "The values without an axis are for grains of all orientations side by side.", "While one sign of carrier conducts, the coefficient depends on how the relaxation time changes with energy, and not on its length. The second set of values has scattering in proportion to the density of states, which in doped crystals missed measurements by more, nearly always falling short, and sometimes had the wrong sign.", "Doping only moves the Fermi level in the static crystal's bands, which is crude at 10²¹ per cm³. Phonon drag and polarons are left out, and whether the crystal can be so doped or so heated isn't calculated.", "The remaining notes are on the crystal's structure and ground state.", "The gap in r²SCAN+rVV10 is typically 20 to 30% too narrow, by our tests.", "With spin–orbit coupling a gap in r²SCAN+rVV10 is usually too narrow, so it needn't be nearer the real one than the gap without."], "structure": {"cell": {"a": 4.132, "c": 5.899}, "sites": [["Zn", "1a", 0, 0, 0], ["Be", "1c", 0.5, 0.5, 0.5], ["Te", "2g", 0, 0.5, 0.2703]], "relaxed_in": "r²SCAN+rVV10", "starting_structure": "a calculated one, made by putting other elements into a structure from the Materials Project or the Crystallography Open Database and relaxing it with the learned potential PET-OMat"}, "values": {"net_doping_per_cm3": [1e+18, 1e+19, 1e+20, 1e+21], "seebeck_coefficient_microvolt_per_K": {"300 K": [376, 205, 97, 28], "600 K": [521, 330, 166, 56], "900 K": [596, 400, 218, 83]}, "seebeck_coefficient_with_scattering_by_density_of_states_microvolt_per_K": {"300 K": [274, 107, 49, 9], "600 K": [406, 220, 93, 20], "900 K": [489, 296, 136, 33]}, "seebeck_coefficient_by_axis_microvolt_per_K": {"a": {"300 K": [369, 198, 96, 28], "600 K": [516, 326, 165, 56], "900 K": [594, 398, 217, 83]}, "c": {"300 K": [395, 221, 100, 28], "600 K": [533, 340, 169, 56], "900 K": [602, 405, 220, 82]}}, "conductivity_over_relaxation_time_1e18_per_ohm_m_s": {"300 K": [0.069, 0.63, 5.5, 46], "600 K": [0.058, 0.57, 5.4, 46], "900 K": [0.054, 0.54, 5.2, 45]}, "conductivity_over_relaxation_time_by_axis_1e18_per_ohm_m_s": {"a": {"300 K": [0.076, 0.68, 5.6, 47], "600 K": [0.061, 0.59, 5.5, 46], "900 K": [0.056, 0.55, 5.3, 45]}, "c": {"300 K": [0.055, 0.54, 5.3, 45], "600 K": [0.053, 0.53, 5.2, 44], "900 K": [0.051, 0.51, 5.0, 43]}}, "fermi_level_below_the_valence_band_top_eV": {"300 K": [-0.04, 0.03, 0.15, 0.46], "600 K": [-0.16, -0.04, 0.12, 0.45], "900 K": [-0.31, -0.12, 0.08, 0.43]}, "conductivity_mass_in_electron_masses": {"300 K": [0.41, 0.45, 0.51, 0.61], "600 K": [0.49, 0.49, 0.52, 0.62], "900 K": [0.52, 0.52, 0.54, 0.63]}, "seebeck_mass_in_electron_masses": {"300 K": [0.4, 0.46, 0.75, 0.92], "600 K": [0.62, 0.65, 0.77, 0.94], "900 K": [0.74, 0.75, 0.8, 0.96]}, "highest_power_factor_over_relaxation_time_1e10_W_per_m_K2_s": {"300 K": 5.2, "600 K": 17, "900 K": 32}, "doping_at_that_power_factor_per_cm3": {"300 K": 1e+20, "600 K": 3e+20, "900 K": 5e+20}, "seebeck_coefficient_at_that_power_factor_microvolt_per_K": {"300 K": 85, "600 K": 112, "900 K": 119}, "with_a_coefficient_of_at_least_100_microvolt_per_K": {"highest_power_factor_over_relaxation_time_1e10_W_per_m_K2_s": {"300 K": 5.1}, "doping_at_that_power_factor_per_cm3": {"300 K": 9e+19}, "seebeck_coefficient_at_that_power_factor_microvolt_per_K": {"300 K": 100}}, "gap_of_these_bands_eV": 2.21}, "ground_state": {"method": "r²SCAN+rVV10", "program": "dft", "energy_above_hull_meV_per_atom": 18, "magnetic_order": "none"}, "notes_on_the_results": {"notes": ["The bands are r²SCAN's, corrected by a fit to HSE06's own levels at 63 k-points. Near the edges the fit misses a point that is left out of it by about 2 meV, on average.", "The bands have a gap of 2.21 eV, against a gap of 1.77 eV in r²SCAN with spin–orbit coupling.", "Within 0.3 eV of their top, the valence bands have maxima at Γ (one valley) and at Γ (one valley, 0.11 eV lower).", "The highest power factor is sought among the dopings of 10¹⁷ to 10²¹ per cm³ that give the coefficient the carriers' own sign, and leave the Fermi level within 0.5 eV of the gap. At 300 K its coefficient is under 100 μV/K in size, so the carriers' own conduction of heat would leave a poor thermoelectric."]}, "run_times": {"this_property": ["r²SCAN single point, 2 runs (4 atoms): 4 s (96 k-points) and 8 s (392 k-points) on 4 vCPUs (AMD EPYC).", "r²SCAN single point with band energies, 3 runs (4 atoms, 96 k-points): from 4 s (bands at 16 k-points) to 9 s (bands at 79 k-points) on 4 vCPUs (AMD EPYC), summing to 19 s.", "r²SCAN+SOC single point with band energies, 6 runs (4 atoms, 96 k-points): from 6 s (bands at 14 k-points) to 28 s (bands at 63 k-points) on 4 vCPUs (Intel Xeon), summing to 83 s.", "r²SCAN+SOC single point with band energies (4 atoms, 96 k-points, bands at 129 k-points): 10 s on 16 vCPUs (AMD EPYC).", "Gaussian-process model of a hybrid's correction to the bands, 3 runs: 1 to 2 s each on 4 vCPUs, summing to 4 s.", "HSE06+SOC single point with band energies, 2 runs (4 atoms, 64 k-points, light settings): 31 s (bands at 28 k-points) and 39 s (bands at 20 k-points) on 16 vCPUs (AMD EPYC).", "BoltzTraP2, band interpolation and Boltzmann transport (4 atoms, 14 bands, 237 irreducible k-points): 25 s on 4 vCPUs (AMD EPYC).", "BoltzTraP2, band interpolation and search for valleys (4 atoms, 14 bands, 237 irreducible k-points): 19 s on 4 vCPUs (AMD EPYC).", "Together these used 32 vCPU-minutes."]}}